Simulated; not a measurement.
{"formula": "NaBaScF6", "space_group": "P-31c", "property": "orbital make-up of the electronic states", "method": {"name": "r²SCAN, with Löwdin's projections of the states", "program": "our DFT code", "known_error": "In our tests on 61 crystals, our DFT code and VASP agreed within 0.05 eV on a centre and 1 point on a share nine times in ten, but another choice of orbitals often changes a share by 10 to 60% of itself, and typically moves a centre by 0.1 eV, or by 0.3 for an early metal's d and 0.7 for a metal's p."}, "notes": ["Our DFT code projects the states on free atoms' orbitals, made orthogonal by Löwdin's method, and our own script averages over energy, so counts and shares are approximate.", "A shell's centre is the mean energy of the middle 80% of its filled states, over all its element's atoms, and its marks are the means around their 10% and 90% points. Its count includes its share of the bonds, so a formally empty shell has one too.", "What a shell has below the lowest energy that is counted, as in the 2s bands of N, O and F, is left out, so its count can be short.", "Energies are from the valence-band top, and states are counted down to −12 eV, or −17 for Ba 5p. A shell may have gaps between its marks, so its centre is a mean and needn't be a level. Weight in a distant band can pull a mark far out, and the centre too.", "The shares of the highest filled and the lowest empty state are means over any states that are degenerate with them. Those within 0.3 eV can differ, since a flatter band nearby can outweigh that state.", "The rest of the states lies in shells that aren't named, such as most elements' outer s, or in no orbital, as between the atoms. At the lowest empty state it is so large that the named shells are a poor description. Most metals' empty p shells aren't projected on, so their neighbours' counts and shares take in part of that weight.", "The empty d shell of Ba is projected on for the shares, and not for the counts.", "The d shells of Ba and Sc are wide enough to take in part of the neighbours' states, so their weight in the filled states can be too high.", "These states are calculated without spin–orbit coupling, which would split Ba 5p.", "The remaining notes are on the crystal's structure and ground state.", "The gap of a halide in r²SCAN is typically 25 to 35% too narrow, by our tests."], "values": {"filled_shells": {"Ba 5p": {"electrons_per_atom": 5.9, "centre_eV": -8.1, "lower_mark_eV": -8.1, "upper_mark_eV": -7.0}, "Sc 3d": {"electrons_per_atom": 1.0, "centre_eV": -1.53, "lower_mark_eV": -1.8, "upper_mark_eV": -1.1}, "F 2p": {"electrons_per_atom": 5.7, "centre_eV": -0.84, "lower_mark_eV": -1.7, "upper_mark_eV": -0.1}}, "shares_within_0.3_eV_of_the_valence_band_top_percent": {"F 2p": 98, "the rest": 2}, "shares_within_0.3_eV_of_the_conduction_band_bottom_percent": {"Sc 3d": 88, "F 2p": 8, "Ba 5d": 1, "the rest": 3}, "shares_of_the_highest_filled_state_percent": {"F 2p": 97, "the rest": 3}, "shares_of_the_lowest_empty_state_percent": {"Sc 3d": 8, "F 2p": 1, "the rest": 91}}, "structure": {"cell": {"a": 5.689, "c": 10.902}, "sites": [["Na", "2c", "1/3", "2/3", 0.25], ["Ba", "2b", 0, 0, 0], ["Sc", "2d", "2/3", "1/3", 0.25], ["F", "12i", 0.0327, 0.3823, 0.6451]], "relaxed_in": "r²SCAN", "starting_structure": "a calculated one from the Alexandria database"}, "ground_state": {"method": "r²SCAN", "program": "our DFT code", "energy_above_hull_meV_per_atom": 39, "magnetic_order": "none"}, "notes_on_the_results": {"notes": ["The highest energy at which Ba 5p holds most of the states is −8.05 eV, and the next band begins 6.15 eV above that."]}, "run_times": {"this_property": ["Our DFT code, r²SCAN single point with density of states, 2 runs (18 atoms, 75 k-points, 605-point k-mesh for the density of states): 8 to 26 s each on 16 vCPUs.", "Of these, the runs added for the analysis of the shells (methods run: r²SCAN) used 6.9 vCPU-minutes.", "Of these, the runs added for the analysis of the band edges (methods run: r²SCAN) used 2.1 vCPU-minutes.", "A calculation may also rest on runs that weren't added for it."]}}